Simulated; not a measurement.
{"formula": "HfMn4P2", "space_group": "P4_2/mnm", "property": "plasma frequency and Fermi velocity", "method": {"name": "r²SCAN", "program": "The DFT code and BoltzTraP2 26.3.1", "known_error": "In our tests on 28 metals, its plasma frequencies missed the measured ones by 13% in the median and were mostly too high, most of all in the magnets Fe and FeSn, at 1.7 and 2.6 times the measured."}, "notes": ["BoltzTraP2 interpolated the bands from 3500 irreducible k-points. The sums over the Fermi surface are at 300 K, without spin–orbit coupling. The plasma frequency is Drude's, unscreened. All electrons are taken to have one mean free path λ, which isn't calculated. Correlations that make electrons heavier are left out.", "These are the figures of the magnetic order that is given, and can change much with that order.", "The remaining notes are on the crystal's structure and ground state.", "r²SCAN can give a metal moments that are too large, or that the real one lacks, and can choose the wrong order."], "structure": {"cell": {"a": 6.945, "c": 3.737}, "sites": [["Hf", "2a", 0, 0, 0], ["Mn", "8i", 0.1561, 0.5903, 0], ["P", "4f", 0.2892, 0.2892, 0]], "relaxed_in": "r²SCAN", "starting_structure": "a calculated one, made by putting other elements into a structure from the Materials Project or the Crystallography Open Database and relaxing it with the learned potential PET-OMat"}, "values": {"plasma_frequency_eV": 1.99, "rms_fermi_velocity_1e5_m_per_s": 1.66, "resistivity_times_mean_free_path_1e-16_ohm_m2": 24.0, "lowest_plasma_frequency_eV": 1.77, "highest_plasma_frequency_eV": 2.09, "resistivity_times_mean_free_path_along_best_axis_1e-16_ohm_m2": 22.2, "resistivity_times_mean_free_path_along_worst_axis_1e-16_ohm_m2": 28.8}, "ground_state": {"method": "r²SCAN", "program": "dft", "energy_above_hull_meV_per_atom": 59, "magnetic_order": "antiferromagnetic"}, "notes_on_the_results": {"notes": ["The plasma frequency is 2.09 eV in the ab plane and 1.77 along c, with a root mean square of 1.99. On their own k-mesh, these sums have 0.71 states per eV and atom at the Fermi level.", "The resistivity times λ is 22.2 × 10⁻¹⁶ Ω m² in the ab plane and 28.8 along c, with a harmonic mean of 24.0."]}, "run_times": {"this_property": ["r²SCAN single point with band energies, 17 runs (14 atoms, 450 k-points, spin-polarised): from 26 s (bands at 81 k-points) to 71 s (bands at 448 k-points) on 16 vCPUs, summing to 11 min.", "BoltzTraP2, band interpolation and Boltzmann transport, 4 runs (14 atoms): from 3 s (14 bands, 81 irreducible k-points) to 12 s (16 bands, 1,344 irreducible k-points) on 4 vCPUs (Intel Xeon), summing to 25 s.", "BoltzTraP2, band interpolation and Boltzmann transport (14 atoms, 16 bands, 3,500 irreducible k-points): 56 s on 32 vCPUs (AMD EPYC).", "Together these used 3.5 vCPU-hours."]}}